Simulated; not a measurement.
{"formula": "Mg14ZnSi", "space_group": "P-6m2", "property": "Bader charges", "method": {"name": "r²SCAN, with Bader's analysis of the density", "program": "our DFT code", "known_error": "In our tests on over 100 crystals, our DFT code's and VASP's mean charges of an element differed by 0.01 e in the median, and by about 0.3 e at most, in perchlorates, where our DFT code's match a calculation with all the electrons."}, "notes": ["A Bader charge is not an oxidation state: in a salt it's usually smaller, and in an alloy it also counts how the atoms share the space.", "Our own script averages the atoms' charges, and gives any maximum of the density on a bond between two like atoms of a non-metal or metalloid to those atoms.", "Electrons between the atoms, as in an electride, count as an atom's unless the density has a maximum there."], "caution": "Some of these results are doubtful; see the notes after them.", "values": {"mean_charges_e": {"Mg": null, "Zn": -2.38, "Si": -3.24}, "mean_basin_volumes_Å3": {"Mg": 11.8, "Zn": 41.1, "Si": 49.2}, "electrons_outside_the_atoms_per_formula_unit": null}, "structure": {"cell": {"a": 6.219, "c": 10.08}, "sites": [["Mg", "2g", 0, 0, 0.2497], ["Mg", "3j", 0.8334, 0.1666, 0], ["Mg", "3k", 0.8344, 0.1656, 0.5], ["Mg", "6n", 0.4969, 0.5031, 0.2512], ["Zn", "1c", "1/3", "2/3", 0], ["Si", "1d", "1/3", "2/3", 0.5]], "relaxed_in": "r²SCAN", "starting_structure": "a calculated one from the Alexandria database"}, "ground_state": {"method": "r²SCAN", "program": "our DFT code", "energy_above_hull_meV_per_atom": 84, "magnetic_order": "none"}, "notes_on_the_results": {"notes": ["The density has maxima away from the nuclei, whose 8.61 electrons per formula unit belong to no atom.", "Some are so faint that a small change of the density could remove them. Mg has +1.02 e with them and about +0.55 without, so its charge is not settled.", "The basins leave out 24% of the cell, where the density is under 0.001 electrons per bohr³ or belongs to no atom.", "The remaining notes are on the crystal's structure and ground state.", "Learned potentials relaxed some other structures of this formula and put them higher, and DFT didn't calculate them, so one may still be lower."]}, "run_times": {"this_property": ["Our DFT code, r²SCAN single point with Bader charges (16 atoms, 847 k-points): 30 s on 16 vCPUs (Intel Xeon)."]}}